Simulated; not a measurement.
{"formula": "KPuTiO6", "space_group": "P-31c", "property": "Bader charges", "method": {"name": "r²SCAN+U (U = 1 eV on Pu and 1.4 eV on Ti), with Bader's analysis of the density", "program": "our DFT code", "known_error": "In our tests on over 100 crystals, our DFT code's and VASP's mean charges of an element differed by 0.01 e in the median, and by about 0.3 e at most, in perchlorates, where our DFT code's match a calculation with all the electrons."}, "notes": ["A Bader charge is not an oxidation state: in a salt it's usually smaller, and in an alloy it also counts how the atoms share the space.", "Our own script averages the atoms' charges, and gives any maximum of the density on a bond between two like atoms of a non-metal or metalloid to those atoms.", "The values leave out spin–orbit coupling.", "The remaining notes are on the crystal's structure and ground state.", "With spin–orbit coupling a gap in r²SCAN+U is usually too narrow, so it needn't be nearer the real one than the gap without.", "r²SCAN+U can choose the wrong magnetic order, or give one to a crystal that really has none."], "caution": "The crystal's structure or ground state is in some doubt; see the notes after the results.", "structure": {"cell": {"a": 5.346, "c": 11.67}, "sites": [["K", "2b", 0, 0, 0], ["Pu", "2c", "1/3", "2/3", 0.25], ["Ti", "2d", "2/3", "1/3", 0.25], ["O", "12i", 0.0037, 0.3806, 0.6589]], "relaxed_in": "r²SCAN+U (U = 1 eV on Pu and 1.4 eV on Ti)", "starting_structure": "a calculated one from the Alexandria database"}, "values": {"mean_charges_e": {"K": 0.9, "Pu": 2.75, "Ti": 2.34, "O": -1.0}, "mean_basin_volumes_Å3": {"K": 20.7, "Pu": 13.3, "Ti": 7.0, "O": 16.6}}, "ground_state": {"method": "r²SCAN+U", "program": "our DFT code", "energy_above_hull_meV_per_atom": 134, "magnetic_order": "ferromagnetic", "kind_of_order_is_decided_in_this_method": false}, "notes_on_the_results": {"notes": ["The basins leave out 3% of the cell, where the density is under 0.001 electrons per bohr³.", "The remaining notes are on the crystal's structure and ground state.", "The ground state's moments on plutonium are the spins alone, without the orbital moments that spin–orbit coupling brings. The real moments on plutonium, and their order, may be quite different, or they may vanish.", "The magnetic order is undecided, since the lowest states are too close to rank with confidence.", "The gap depends on the order: in r²SCAN+U and on the same k-points, another state, with opposed spins and no net moment, has a gap that is 0.06 eV wider."]}, "run_times": {"this_property": ["Our DFT code, r²SCAN+U single point with Bader charges (18 atoms, 196 k-points, spin-polarised): 28 s on 16 vCPUs (Intel Xeon)."]}}